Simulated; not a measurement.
{"formula": "Au", "space_group": "R-3m", "property": "Bader charges", "method": {"name": "r²SCAN, with Bader's analysis of the density", "program": "our DFT code", "known_error": "In our tests on over 100 crystals, our DFT code's and VASP's mean charges of an element differed by 0.01 e in the median, and by about 0.3 e at most, in perchlorates, where our DFT code's match a calculation with all the electrons."}, "notes": ["A Bader charge is not an oxidation state: in a salt it's usually smaller, and in an alloy it also counts how the atoms share the space.", "Our own script averages the atoms' charges, and gives any maximum of the density on a bond between two like atoms of a non-metal or metalloid to those atoms.", "Electrons between the atoms, as in an electride, count as an atom's unless the density has a maximum there.", "The values leave out spin–orbit coupling."], "values": {"mean_charges_e": {"Au": 0.0}, "mean_basin_volumes_Å3": {"Au": 17.5}}, "structure": {"cell": {"a": 2.898, "c": 7.237}, "sites": [["Au", "3a", 0, 0, 0]], "relaxed_in": "r²SCAN", "starting_structure": "a calculated one from the Open Quantum Materials Database"}, "ground_state": {"method": "r²SCAN", "program": "our DFT code", "energy_above_hull_meV_per_atom": 0, "magnetic_order": "none"}, "notes_on_the_results": {"notes": ["The remaining notes are on the crystal's structure and ground state.", "The crystal's structure is within 0.1 Å of space group Fm-3m."]}, "run_times": {"this_property": ["Our DFT code, r²SCAN single point with Bader charges (1 atom, 23×23×23 k-mesh): 4 s on 4 vCPUs (AMD EPYC)."]}}